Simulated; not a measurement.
{"formula": "LiCe3Pu3S8", "space_group": "R-3m", "property": "a calculation that gave no result", "of": {"calculation": "a calculation of effective masses"}, "method": {"name": "a calculation of effective masses, for the crystal as relaxed in r²SCAN", "program": "dft"}, "notes": ["The remaining notes are on the crystal's structure and ground state.", "r²SCAN leaves the 4f electron of trivalent Ce at the Fermi level, which can make an insulator a metal. A partly filled 4f shell has several states in r²SCAN, and a calculation can end in one that is up to 0.1 eV per atom above the lowest.", "A partly filled 5f shell has several states in r²SCAN, and a calculation can end in one that is up to 0.1 eV per atom above the lowest, with another gap and another ranking of the magnetic orders.", "r²SCAN puts the filled 5f levels of plutonium too high and the empty ones too low, so the real gap may be much wider than r²SCAN's.", "r²SCAN can choose the wrong magnetic order, or give one to a crystal that really has none."], "caution": "The crystal's structure or ground state is in some doubt; see the notes after the results.", "structure": {"cell": {"a": 8.015, "c": 19.826}, "sites": [["Li", "3a", 0, 0, 0], ["Ce", "9d", 0.5, 0, 0.5], ["Pu", "9e", 0.5, 0, 0], ["S", "6c", 0, 0, 0.2532], ["S", "18h", 0.1634, 0.8366, 0.0802]], "relaxed_in": "r²SCAN", "starting_structure": "a calculated one from the Alexandria database"}, "ground_state": {"method": "r²SCAN", "program": "dft", "energy_above_hull_meV_per_atom": 59, "magnetic_order": "antiferromagnetic"}, "notes_on_the_results": {"notes": ["The electrons settled in another state when the bands were calculated.", "The remaining notes are on the crystal's structure and ground state.", "The ground state's moments on plutonium are the spins alone, without the orbital moments that spin–orbit coupling brings. The real moments on plutonium, and their order, may be quite different, or they may vanish.", "Relaxing the crystal in its magnetic order failed or led to another order, so its structure is not its own minimum."]}, "run_times": {"this_calculation": ["r²SCAN single point with band energies, 7 runs (30 atoms, 64 k-points, spin-polarised): from 6.9 min (bands at 16 k-points) to 18 min (bands at 258 k-points) on 16 vCPUs, summing to 92 min.", "r²SCAN single point with band energies (30 atoms, 64 k-points, bands at 258 k-points, spin-polarised): 37 min on 32 vCPUs (AMD EPYC).", "Together these used 44 vCPU-hours."]}}